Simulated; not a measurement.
{"material": "amorphous Ta₅₁Te₄₉ oxide", "nominal_atomic_percent": {"O": 69.28, "Ta": 15.67, "Te": 15.05}, "how_its_cells_were_made": "The learned potential PET-MAD-S 1.6 cooled 6 melts of about 102 atoms (starting temperature 3800 to 4400 K) at 84 to 96 K/ps, with its pressure corrected to DFT's, to 45% of their starting temperature, and then to 300 K in a few ps. VASP, in r²SCAN+rVV10 without spin, then relaxed each glass's atoms and volume at 0 K. Springs kept the hot anions from pairing. So fast a quench leaves more disorder than a real glass has, and the composition may really crystallise or unmix.", "cell": "Number 5 of 6. One cell's values scatter about the glass's.", "atoms_in_the_cell": {"O": 70, "Ta": 16, "Te": 15}, "structure": {"method": "A learned potential's quench, last relaxed in r²SCAN+rVV10 by our DFT code.", "cubic_cell_side_angstrom": 11.541, "positions_angstrom": {"O": [[3.97, 8.46, 1.38], [7.25, 9.23, 5.16], [0.43, 2.04, 9.24], [2.7, 4.49, 9.41], [3.17, 6.7, 10.72], [2.4, 7.36, 8.44], [7.16, 7.79, 7.49], [2.36, 7.97, 5.52], [6.51, 10.38, 7.55], [8.9, 11.4, 6.36], [5.3, 7.17, 5.65], [1.4, 5.28, 5.3], [9.4, 10.98, 0.75], [9.0, 6.61, 5.01], [3.52, 3.82, 0.45], [2.82, 1.66, 10.76], [3.36, 0.71, 6.13], [6.67, 1.58, 6.51], [0.22, 1.4, 0.09], [7.94, 0.9, 8.85], [9.78, 6.79, 8.48], [6.96, 2.67, 4.14], [2.01, 3.36, 3.05], [5.39, 4.39, 9.97], [3.79, 6.01, 2.3], [5.39, 1.73, 9.9], [9.4, 2.08, 10.94], [11.4, 7.22, 6.36], [4.48, 8.7, 7.85], [3.51, 5.65, 6.77], [3.06, 10.91, 0.92], [10.06, 3.99, 9.14], [6.85, 0.13, 4.26], [1.45, 0.34, 4.44], [8.35, 8.39, 9.99], [11.06, 8.35, 1.01], [5.87, 4.1, 6.85], [0.62, 5.58, 8.13], [5.74, 6.95, 9.63], [5.34, 0.54, 0.76], [8.29, 1.74, 1.92], [1.62, 7.66, 2.59], [5.22, 3.29, 2.49], [3.84, 4.37, 4.47], [5.61, 10.03, 2.59], [0.01, 5.42, 2.77], [4.23, 9.44, 10.55], [0.56, 10.56, 1.85], [8.99, 4.08, 3.23], [2.45, 11.52, 8.63], [7.22, 5.16, 1.81], [9.38, 6.86, 2.3], [0.67, 7.62, 10.47], [6.52, 5.29, 4.37], [2.89, 10.18, 3.47], [0.48, 4.75, 10.8], [6.97, 7.8, 3.14], [11.5, 3.3, 4.67], [7.73, 5.64, 10.52], [3.68, 2.44, 8.19], [6.6, 7.54, 0.51], [6.7, 10.07, 11.47], [10.65, 3.55, 0.99], [6.63, 3.0, 0.44], [0.65, 10.45, 10.53], [8.09, 5.15, 7.84], [4.49, 9.95, 5.47], [10.86, 1.65, 2.7], [8.72, 3.02, 6.53], [10.81, 8.46, 4.04]], "Ta": [[1.41, 0.71, 10.14], [3.9, 3.27, 10.08], [7.21, 3.26, 2.38], [7.82, 6.25, 3.37], [4.8, 10.18, 0.79], [9.96, 1.11, 1.04], [4.08, 7.9, 9.5], [5.05, 5.26, 5.66], [10.76, 3.62, 2.88], [11.18, 7.27, 2.57], [3.64, 4.15, 2.29], [7.85, 6.79, 8.88], [5.75, 8.87, 6.42], [1.89, 6.65, 6.63], [1.52, 6.02, 9.85], [10.98, 3.11, 10.59]], "Te": [[1.9, 0.13, 2.49], [7.27, 3.04, 7.73], [10.2, 5.11, 7.62], [6.7, 1.28, 11.18], [2.58, 10.56, 5.41], [8.09, 1.43, 5.16], [4.11, 0.66, 7.9], [6.07, 5.73, 11.35], [3.45, 7.8, 3.04], [8.28, 10.82, 8.04], [1.83, 3.48, 5.01], [1.12, 9.07, 0.21], [9.93, 8.1, 5.69], [8.02, 8.77, 0.26], [7.29, 10.02, 3.44]]}}, "density": {"method": "The volume that VASP's r²SCAN+rVV10 gave after the learned potential's quench.", "known_error": "It was 4% from the measured density (root mean square) in 45 oxide glasses and dense films.", "g_per_cm3": 6.41}, "thermal_conductivity": {"method": "Calculated by the harmonic theory of Allen and Feldman, in r²SCAN+rVV10 without spin, by our plane-wave PAW DFT code. That relaxed the cell's atoms again at its volume, to 0.003 eV/Å, and found its force constants by perturbation theory, at 500 eV and Γ. They were interpolated to 4×4×4 wavevectors, with the long-ranged forces of the Born charges. A mode's diffusivity sums its couplings to the others by the heat flux, and we gave that sum's delta function a Gaussian's standard deviation of 1 meV, which is four spacings of the lower half of the modes. The modes have Bose–Einstein statistics, and the structure is frozen at every temperature. Anharmonicity, the long free paths of sound waves, any electrons' heat and a film's interfaces are left out.", "known_error": "It usually reads low, and it failed its check on films. For about 55 bulk oxide glasses at room temperature, it gave a median 0.8 of the measured value, and 0.65 to 1.1 for eight in ten. About a quarter of those were measured as diffusivities, which we multiplied by our own heat capacities. For 19 oxide and nitride films the median was 0.8 too, but that range was 0.5 to 1.6, and it predicted the changes between one laboratory's films no better than assuming none. In–Zn and In–Ga–Zn oxides read 0.45 to 0.75, and no oxide of Hf or Zr could be checked. Other temperatures are nearly unchecked, and the cold values can be much lower still, as Si₃N₄'s was at 100 K.", "at_300_k_w_per_m_k": 0.532, "along_x_y_and_z_at_300_k_w_per_m_k": [0.517, 0.575, 0.504], "by_temperature_w_per_m_k": {"100 K": 0.296, "150 K": 0.385, "200 K": 0.45, "250 K": 0.497, "300 K": 0.532, "400 K": 0.578, "500 K": 0.605, "600 K": 0.621}}, "dielectric_response": {"method": "Perturbation theory in r²SCAN+rVV10 by our DFT code, on a shifted 2×2×2 mesh, with the ions' part from the harmonic modes at Γ. One soft mode can dominate that part in a cell.", "known_error": "These weren't themselves checked against measurements. In 356 oxide cells both constants were a median 2% above those of a method in VASP, whose static constant erred by about 25% against measured oxides. That one was 1.6 to 1.8 times too high for five of nine films with much La or Zr, and only 0.4 to 0.6 of the four highest measured constants, those of Nb₂O₅, SrTa₂O₆, LaLuO₃ and a bismuth borate.", "electronic_dielectric_constant": 4.3, "static_dielectric_constant": 22.3, "mean_born_charges_e": {"O": -2.35, "Ta": 6.23, "Te": 4.34}}, "run_times": ["r²SCAN+rVV10 relaxation, perturbation theory with a field and Allen–Feldman sums in our DFT code (101 atoms): 553 s on 16 vCPUs (AMD EPYC)."]}